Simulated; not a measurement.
{"formula": "Dy(SeO3)Cl", "space_group": "Pnma", "property": "Bader charges", "method": {"name": "r²SCAN, with Bader's analysis of the density", "program": "our DFT code", "known_error": "In our tests on ten compounds of lanthanides with 4f in the core, our DFT code's charge on the lanthanide was 0.03 to 0.08 e higher than VASP's, and no other element's differed by more."}, "notes": ["A Bader charge is not an oxidation state: in a salt it's usually smaller, and in an alloy it also counts how the atoms share the space.", "Our own script averages the atoms' charges, and gives any maximum of the density on a bond between two like atoms of a non-metal or metalloid to those atoms.", "The remaining notes are on the crystal's structure and ground state.", "Dy is calculated as trivalent, with its 4f electrons held in the core, so their moment and levels are left out. Its PAW file is pslibrary's, regenerated with an added f projector that was set by agreement with VASP.", "The gap in r²SCAN is usually too narrow, but the 4f levels that are left out, above all Pr's and Tb's, can really lie inside a wide gap, and make the real one narrower still."], "values": {"mean_charges_e": {"Dy": 2.26, "Se": 2.14, "Cl": -0.77, "O": -1.21}, "mean_basin_volumes_Å3": {"Dy": 13.7, "Se": 16.5, "Cl": 33.3, "O": 15.8}}, "structure": {"cell": {"a": 7.286, "b": 6.938, "c": 8.79}, "sites": [["Dy", "4c", 0.1035, 0.25, 0.0385], ["Se", "4c", 0.2113, 0.25, 0.6323], ["Cl", "4c", 0.436, 0.25, 0.1846], ["O", "4c", 0.2504, 0.25, 0.8198], ["O", "8d", 0.1407, 0.573, 0.0691]], "relaxed_in": "r²SCAN", "starting_structure": "a calculated one from the Materials Project"}, "ground_state": {"method": "r²SCAN", "program": "our DFT code", "energy_above_hull_meV_per_atom": 0, "magnetic_order_without_4f_moments": "none"}, "run_times": {"this_property": ["Our DFT code, r²SCAN single point with Bader charges (24 atoms, 96 k-points): 21 s on 16 vCPUs (AMD EPYC)."]}}